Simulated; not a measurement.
{"formula": "W2Mo", "space_group": "Fmmm", "property": "electric field gradients and quadrupole couplings", "method": {"name": "r²SCAN", "program": "dft", "known_error": "In our tests on 74 crystals, 83 quadrupole couplings of various elements lay typically 10% from the measured ones, and within 25% four times in five, though small ones can be far off."}, "notes": ["The gradients are for atoms at rest. Vzz is the tensor's principal value of largest size. A coupling is the size of eQVzz/h, for the isotope's tabulated quadrupole moment Q (Stone, IAEA, INDC(NDS)-0833, 2021).", "Spin–orbit coupling is left out, which can move the gradients at and beside W. In our tests it moved some heavy elements' by next to nothing, and Bi's in Bi₂Se₃ by over half.", "We haven't compared a gradient at W with measurement, so the known error doesn't cover it."], "caution": "Some of these results are doubtful; see the notes after them.", "structure": {"cell": {"a": 3.162, "b": 4.474, "c": 13.418}, "sites": [["W", "8i", 0, 0, 0.3335], ["Mo", "4a", 0, 0, 0]], "relaxed_in": "r²SCAN", "starting_structure": "a calculated one, made by putting other elements into a structure from the Materials Project or the Crystallography Open Database and relaxing it with the learned potential PET-OMat"}, "values": {"sites": {"W": {"Vzz_1e21_V_per_m2": -1.55, "asymmetry": 0.76}, "Mo": {"Vzz_1e21_V_per_m2": 1.2, "asymmetry": 0.9, "Vzz_axis": "along b", "isotope": "95Mo", "quadrupole_coupling_size_MHz": 0.639, "highest_NQR_line_MHz": 0.172}}}, "ground_state": {"method": "r²SCAN", "program": "dft", "energy_above_hull_meV_per_atom": 6, "magnetic_order": "none"}, "notes_on_the_results": {"notes": ["By Löwdin's projections, Mo's d orbitals hold 5.26 electrons, and dxy + dx²−y² − (dxz + dyz)/2 − dz² is +0.04, with z along the axis of Vzz. These counts move charge from anions to cations, so they compare only between sites with like neighbours, and to about 0.03 electron. A positive imbalance makes Vzz more positive, but uneven p orbitals, which aren't counted, often outweigh it.", "At W, a coarser mesh of k-points may change the gradient by up to a quarter, or by 0.04 × 10²¹ V/m² where it is small.", "Where the asymmetry is near 1, Vzz's sign and axis say little."]}, "run_times": {"this_property": ["r²SCAN single point with electric field gradients (3 atoms, 20,736 k-points): 20 s on 16 vCPUs (AMD EPYC).", "r²SCAN single point with electric field gradients (3 atoms, 7,776 k-points): 27 s on 4 vCPUs (AMD EPYC).", "r²SCAN single point (3 atoms, 4,608 k-points): 12 s on 4 vCPUs (AMD EPYC).", "Together these used 7.9 vCPU-minutes."]}}